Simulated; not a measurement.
{"formula": "LiMnUSe4", "space_group": "Imma", "property": "plasma frequency and Fermi velocity", "method": {"name": "r²SCAN+rVV10", "program": "The DFT code and BoltzTraP2 26.3.1", "known_error": "In our tests on 28 metals, its plasma frequencies missed the measured ones by 13% in the median and were mostly too high, most of all in the magnets Fe and FeSn, at 1.7 and 2.6 times the measured."}, "notes": ["BoltzTraP2 interpolated the bands from 280 irreducible k-points. The sums over the Fermi surface are at 300 K, without spin–orbit coupling. The plasma frequency is Drude's, unscreened. All electrons are taken to have one mean free path λ, which isn't calculated. Correlations that make electrons heavier are left out.", "In reality an actinide's 5f bands are much changed by spin–orbit coupling and by correlation, which are left out, so these figures are only a rough guide wherever those bands reach the Fermi level.", "These are the figures of the magnetic order that is given, and can change much with that order.", "The remaining notes are on the crystal's structure and ground state.", "A partly filled 5f shell has several states in r²SCAN, and a calculation can end in one that is up to 0.1 eV per atom above the lowest, with another gap and another ranking of the magnetic orders.", "The ground state's moments on uranium are the spins alone, without the orbital moments that spin–orbit coupling brings. The real moments on uranium, and their order, may be quite different, or they may vanish.", "r²SCAN puts the filled 5f levels of uranium too high and the empty ones too low, which can close a gap, and then makes its magnetic order unreliable.", "Without a U, r²SCAN+rVV10 can turn an insulating sulfide or selenide with moments into a metal, as r²SCAN did GaV₄S₈ in our tests, though most such metals had no gap in HSE06 either.", "r²SCAN+rVV10 can give a metal moments that are too large, or that the real one lacks, and can choose the wrong order."], "caution": "Some of these results are doubtful; see the notes after them.", "structure": {"cell": {"a": 7.865, "b": 8.459, "c": 10.276}, "sites": [["Li", "4e", 0, 0.25, 0.654], ["Mn", "4c", 0.25, 0.25, 0.25], ["U", "4a", 0, 0, 0], ["Se", "8h", 0, 0.037, 0.2637], ["Se", "8i", 0.236, 0.25, 0.9927]], "relaxed_in": "r²SCAN+rVV10", "starting_structure": "a calculated one from the Alexandria database"}, "values": {"plasma_frequency_eV": 1.09, "rms_fermi_velocity_1e5_m_per_s": 1.96, "resistivity_times_mean_free_path_1e-16_ohm_m2": 88.2, "lowest_plasma_frequency_eV": 0.87, "highest_plasma_frequency_eV": 1.35, "resistivity_times_mean_free_path_along_best_axis_1e-16_ohm_m2": 57.2, "resistivity_times_mean_free_path_along_worst_axis_1e-16_ohm_m2": 136, "spin_polarisation_of_current_percent": 100}, "ground_state": {"method": "r²SCAN+rVV10", "program": "dft", "energy_above_hull_meV_per_atom": 48, "magnetic_order": "ferromagnetic"}, "notes_on_the_results": {"notes": ["The plasma frequency is 1.35 eV along a, 0.98 along b and 0.87 along c, with a root mean square of 1.09.", "The resistivity times λ is 57.2 × 10⁻¹⁶ Ω m² along a, 109 along b and 136 along c, with a harmonic mean of 88.2.", "The mean plasma frequency is 1.09 eV for the majority spin and 0.00 eV for the minority spin, which add in squares. In these sums the two spins have 0.29 and 0.00 states per eV and atom. With one relaxation time, the current's spin polarisation is 100%, in favour of the majority spin.", "In this method it has few carriers, whose number rests on a slight overlap of the bands, so these figures are only rough.", "The remaining notes are on the crystal's structure and ground state.", "The search of magnetic orders also led to another form, with space group Imma and 24.48 Å³ per atom, which is 4 meV per atom lower.", "Spin–orbit coupling takes the ground state's density of states at the Fermi level from 0.29 to 0.51 per eV per atom. So large a change may come from a sharp peak, and is then unreliable."]}, "run_times": {"this_property": ["r²SCAN+rVV10 single point with band energies, 5 runs (14 atoms, 360 k-points, spin-polarised): from 67 s (bands at 125 k-points) to 3.6 min (bands at 320 k-points) on 16 vCPUs, summing to 12 min.", "BoltzTraP2, band interpolation and Boltzmann transport, 3 runs (14 atoms, 7 bands): from 3 s (46 irreducible k-points) to 5 s (280 irreducible k-points) on 4 vCPUs (Intel Xeon), summing to 11 s.", "Together these used 3.1 vCPU-hours."]}}